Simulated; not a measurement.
{"title": "Selective deposition: HfCp(OMe)₃ [(cyclopentadienyl)trimethoxohafnium] on a layer of the inhibitor AcOH [acetic acid] on amorphous SiO₂ with 4.1 OH per nm²", "layer": {"each_molecule_binds_by": "AcOH + OH* → C₂H₃O₂* + H₂O", "molecules_in_the_full_cell": 5, "molecules_per_nm2": 3.4, "note": "The layer is taken as given here, whether or not it would form and last at a process's temperature."}, "notation": "A star marks what is bound to the surface, and an inhibitor's group is written as its formula in square brackets.", "series": [{"series": "Selective deposition: HfCp(OMe)₃ [(cyclopentadienyl)trimethoxohafnium] on a layer of AcOH [acetic acid] on each surface", "what_changes": "the surface"}, {"series": "Selective deposition: each precursor on a layer of AcOH [acetic acid] on amorphous SiO₂ with 4.1 OH per nm²", "what_changes": "the precursor"}, {"series": "Selective deposition: HfCp(OMe)₃ [(cyclopentadienyl)trimethoxohafnium] on a layer of each inhibitor on amorphous SiO₂ with 4.1 OH per nm²", "what_changes": "the inhibitor"}], "method": {"slab": "The slab was cut from a glass that the learned potential PET-MAD-S 1.6 quenched from the melt, and that r²SCAN+rVV10 relaxed to zero stress. Its lower part is held, and the cut bonds there are capped with H or OH. That potential chose which silanols to condense, and annealed the top, and r²SCAN+rVV10 then chose among several forms. Learned potentials proposed the layer's packing. For this record DFT relaxed all but the 34 held atoms of the slab's 126 (Si₂₉C₁₀H₂₂O₆₅), in a periodic cell of 12.05 by 12.04 Å at 91° (1.45 nm²) that is 30 Å high. Those atoms and that height are the full layer's.", "dft": "Plane-wave PAW DFT, with a cutoff of 540 eV (around which the plane waves fade out), the Γ point alone, Gaussian smearing of 0.01 eV and a dipole correction. Each gas is one molecule in a box, at the same cutoff. Structures were converged on r²SCAN+rVV10's own forces, to 0.05 eV/Å, or at worst 0.1, unless a doubt says otherwise, by our optimiser, in which a learned potential only chooses the next point. Each energy is then a single point with a search for lower electronic states, magnetic ones included. The values in HSE06-D3(BJ), optB88-vdW, rev-vdW-DF2 and ωB97M-V are such single points on r²SCAN+rVV10's structures, and not those methods' own minima or saddles.", "search": "The structures were proposed by the potential PET-MAD (PET-MAD-S 1.6, learned from r²SCAN without spin), with D3(BJ) added. For binding, the whole precursor was dropped on the layer from up to 32 starts, and the lowest were briefly annealed with the layer. A reaction's own start counts as bound too, unless the potential's way in to it has a hump that would hinder it. A lower start behind such a hump is noted, or listed as a reaction if it binds by over 1.8 eV. Each search's energies count from the lowest, in DFT, of a few forms of the layer alone, among them any lower one that it had itself made. These reactions were searched, unless a note says otherwise: the sort that is fastest on the clean face and up to two others, at the roomiest places that the layer leaves, and the likeliest of a few sorts of attack on the inhibitor. For each, the precursor was lowered into the layer from up to 32 starts, held with its bonds half made, and annealed. The lowest structures were climbed to saddles, or scanned along those bonds. Where the top was low, the precursor was also drawn back out by stages, to look for a higher point on its way in. DFT then converged the best path's top and its products, but didn't follow the path between them. A saddle has a negative curvature in DFT along the reacting bonds, and may have soft unstable motions besides. Where none was reached, the top is a structure that springs held, without the springs' energy, which can lie above or below the true saddle. Where the way in has a top too, the values are for the one whose free energy at 500 K is estimated to be higher, and each rate takes whichever is higher by its own method and temperature. A second learned potential also annealed some of the best structures, and its structure is used where DFT found that clearly lower. A lower pose or path, or another reaction altogether, may exist.", "states": "All of these are r²SCAN+rVV10's, unless a key names another method. An atom's number is its place in the cell, and a bonded neighbour is any atom within about 1.3 times the sum of the covalent radii, which at a saddle can be a mere contact. Energies count from the surface before the step, with any arriving gas far away. A slab's gap and edges are those of the whole thin slab at its k-points, surface states and underside included, so they aren't the material's own. The dipole is the whole cell's, and is positive where its positive end is on top. The room above a site is the mean distance to the inhibitors' nearest heavy atom from points 1.5, 3 and 4.5 Å above it, each counted up to 6 Å. Positions are those of the precursor and the atoms that hold it, with the vacuum along +z.", "rates": "Rates are by transition-state theory, from each named method's energies on r²SCAN+rVV10's structures, with a value for each temperature. The spread is the range of the methods' logarithms. rev-vdW-DF2 and optB88-vdW are close kin, so their agreement shows little. Gases are ideal, with their translation, rigid rotation, symmetry number and spin. Calculated vibrations are r²SCAN+rVV10's harmonic ones, of the whole molecule and of the surface's light atoms that it engages. A small imaginary one counts as real, and any under 50 cm⁻¹ is raised to that. Estimated vibrations come from a rule of ours, which turns a gas's rigid motions into soft vibrations and is fitted to calculated ones, so their prefactors are only typical ones. On 919 calculated states, most of them outside that fit, it misses the free energy's thermal part by 12% on average (about 13-fold in a rate at 280 °C), and by far more with bulky ligands, so it's shifted to match a like calculated state where there is one. For a bulky precursor that is bonded or reacting on an insulator's layer, that shift instead comes from fits of ours to how tightly its structure is held, made on about 4,000 calculated states. With each face left out in turn, they miss those states' thermal part by 5% on average (about threefold in a rate at 250 °C). They're less sure in the most crowded states, and at a top that is no saddle. Every site is taken to cover 0.2 nm², to match the calculated one, to ignore its neighbours and to trap each molecule that strikes it while it's empty. Desorption follows from that by detailed balance. “At once” marks a constant over kT/h, about 10¹³ s⁻¹, where this theory fails and no spread is given. A reaction's rate is how fast an unreacted site is converted for good, if that were its only reaction. A product can fall back until its by-product leaves, or until a further step uses it up, which is assumed to take a second. Only the time that a site spends unreacted is counted, so a rate can exceed that step's. The rate includes the wait for a molecule, so it can't exceed the collisions, and methods that all reach that limit may still differ on the barrier. Tunnelling, other conformers and a weakly bound molecule's free gliding are left out, so the spread isn't the whole error. These are single steps on an ideal face, and not rates of growth."}, "known_errors": ["This method's transition states missed our check against measurements: r²SCAN+rVV10 put 18 of 19, mostly of small molecules on silicon and metals, lower against the gas than experiments do, and was off by 0.38 eV on average (76% of their mean size, or 3.7 decades in a rate at 250 °C), and rev-vdW-DF2 by 0.30 eV (59%). A second check judged r²SCAN+rVV10's mean errors by pass marks that we fixed beforehand. Its measurements are mostly of small molecules, and its desorptions mostly of weakly bound ones, near 200 K. The 55 free-energy barriers to desorption from metals were 22% off, mostly too high, which passes, but is no better than guessing one value for all (rev-vdW-DF2 was 30% off, mostly too low, and misses). Without Au and Ag r²SCAN+rVV10's error is 32%, which would miss. The 31 on bare oxides and graphite were 18% off, which passes (rev-vdW-DF2 was 29% off, and misses). The 20 prefactors of desorption were 1.5 decades off, mostly too high, which only just passes, but is no better than guessing one value for all. The 16 free-energy barriers to a first reaction on metals were 26% off, mostly too low, which misses (rev-vdW-DF2 was 26% off, mostly too low, and misses). The 14 free-energy barriers to a layer's decomposition on metals were 51% off, mostly too high, which misses, and is no better than guessing one value for all (rev-vdW-DF2 was 50% off, and misses). The worst was four times too high, in a perfect layer that left its fragments no free site, and 3 more layers gave no value. The 10 chances that a precursor reacts at a collision were 4.2 decades off, too high in 8, which misses, and is no better than guessing one value for all (rev-vdW-DF2 was 4.0 decades off, too high in 8, and misses). About half of those references are our estimates from the dose that saturates a face, whereas the calculation is for its best site. The 12 chances that H₂ or CH₄ reacts at a collision with a metal were 1.6 decades off, too high in 12, which passes (rev-vdW-DF2 was 1.0 decades off, too high in 10, and passes). The 43 full layers' densities were 27% off, which misses. On metals the outcome was right for 42 of 43 molecules that react on heating, and 18 of 27 that leave whole, which misses. Another 5 of its slowest cases hadn't ended. No rate was checked for a precursor of Mo, Ru or Hf, on a native oxide, or for any precursor on a layer.", "The layer is one packing in a small periodic cell, on an ideal slab, and a missing molecule repeats in every cell. A real layer has a range of gaps, and boundaries and dirt, and can spread aside to make room. A co-reactant can also change it, as by hydrolysing a silane's remaining ligands. So these numbers don't say whether a real film grows. No barrier in a layer has been checked against a measurement.", "Forty cases on layers were searched again, from another seed and with twice the effort. In r²SCAN+rVV10, 76 bound states moved by 0.06 eV on average (5% of the binding), and three were lower by 0.2 to 0.9 eV. 126 reactions' tops moved by 0.15 eV (13% of their mean distance from the gas's level): 12 were lower by 0.2 to 1.3 eV, and 14 higher by 0.2 to 1.0. So the fastest rate at 250 °C moved over a hundredfold on 17 of 75 faces. Both searches share their potentials and their rules for sites, and can miss the same path.", "Outside the rates, energies are electronic ones, extrapolated to no smearing, with no zero-point, thermal or entropy terms and no spin–orbit coupling. They hold for this slab and coverage, and the slab's size wasn't varied for this case.", "These are calculated steps on ideal slabs, and no forecast of whether or where a film grows, even where the methods agree. A rule that we built on such steps called 22 of 50 published cases of selective deposition rightly (44%), where always saying “no selectivity” gets 25.", "The SiO₂ slab isn't in its lowest form. The values here count from the slab as it was prepared, unless they say otherwise."], "doubts": ["This is one patch of 1.5 nm² of one glass, whose sites differ from each other and from other patches'. It has strained small rings, and hollows about 5 Å deep."], "on_the_full_layer": {"the_layer_alone": {"room_above_the_roomiest_site_Å": 3.6, "gap_eV": {"r²SCAN+rVV10": 5.3, "HSE06-D3(BJ)": 6.63}, "band_edges_from_the_vacuum_eV": {"r²SCAN+rVV10": {"highest_filled": -6.75, "lowest_empty": -1.45}, "HSE06-D3(BJ)": {"highest_filled": -7.69, "lowest_empty": -1.06}}, "dipole_e_Å": -0.03}, "binding": {"value": {"quantity": "adsorption energy of the whole precursor, which is negative where it binds", "eV": {"r²SCAN+rVV10": -0.86, "HSE06-D3(BJ)": -0.75, "optB88-vdW": -1.03, "rev-vdW-DF2": -0.65, "ωB97M-V": -0.93}, "agreement": "The slab's 5 methods with dispersion agree on the sign, and span 0.38 eV, or 44% of r²SCAN+rVV10's value."}, "held_by": "bonding of its Hf to an inhibitor's O", "shortest_distances_Å": {"its Hf to an inhibitor's O": 2.47}, "height_of_its_Hf_above_the_undisturbed_layer's_highest_heavy_atom_Å": 0.1, "bader_charge_of_the_bound_molecule_e": 0.02}, "reactions": [{"sort": "exchange of its OMe with the face's O–H", "equation": "O–H* + HfCp(OMe)₃ → O–Hf(C₅H₅)(OMe)₂* + MeOH", "outcome": "DFT converged a saddle, which in the learned potential leads from the whole precursor to the products. On the way in between the inhibitors, the potential found no hump that lay above both its own top of the reaction and a level 1.1 eV under the gas.", "values": [{"quantity": "energy of the saddle, from the layer and the gas apart", "eV": {"r²SCAN+rVV10": -0.42, "HSE06-D3(BJ)": -0.16, "optB88-vdW": -0.5, "rev-vdW-DF2": -0.13, "ωB97M-V": -0.44}, "agreement": "The slab's 5 methods with dispersion agree on the sign, and span 0.37 eV, or 88% of r²SCAN+rVV10's value."}, {"quantity": "barrier, from the bound precursor to the saddle", "eV": {"r²SCAN+rVV10": 0.45, "HSE06-D3(BJ)": 0.59, "optB88-vdW": 0.52, "rev-vdW-DF2": 0.52, "ωB97M-V": 0.48}, "agreement": "The slab's 5 methods with dispersion span 0.14 eV, or 31% of r²SCAN+rVV10's value."}, {"quantity": "that top less the same reaction's on the clean face, each from its own reactants apart, in its own cell and at its own best site, which needn't be the same one", "eV": {"r²SCAN+rVV10": 0.72, "HSE06-D3(BJ)": 1.01, "optB88-vdW": 0.77, "rev-vdW-DF2": 0.87, "ωB97M-V": 0.63}, "agreement": "The slab's 5 methods with dispersion agree on the sign, and span 0.38 eV, or 53% of r²SCAN+rVV10's value."}, {"quantity": "reaction energy with all the products on the surface, from the layer and the gas apart", "eV": {"r²SCAN+rVV10": -0.64, "HSE06-D3(BJ)": -0.34, "optB88-vdW": -0.67, "rev-vdW-DF2": -0.26, "ωB97M-V": -0.78}, "agreement": "The slab's 5 methods with dispersion agree on the sign, and span 0.52 eV, or 81% of r²SCAN+rVV10's value."}, {"quantity": "reaction energy with its last product in the gas, from the layer and the gas apart", "eV": {"r²SCAN+rVV10": -0.27, "HSE06-D3(BJ)": -0.19, "optB88-vdW": -0.37, "rev-vdW-DF2": -0.05, "ωB97M-V": -0.4}, "agreement": "The slab's 5 methods with dispersion agree on the sign, and span 0.35 eV, or 130% of r²SCAN+rVV10's value."}], "states": [{"state": "the reaction's top", "energy_eV": -0.42, "lengths_Å": {"H91–O144": 1.09, "Hf127–O90": 2.86, "O90–H91": 1.35, "Hf127–O144": 2.19}, "height_of_its_Hf_above_the_undisturbed_layer's_highest_heavy_atom_Å": 0.0, "bonded_neighbours_Å": {"O90": "Si72 1.57", "H91": "O144 1.09", "Hf127": "O149 1.94, O139 1.94, O144 2.19, O109 2.30, C129 2.49, C128 2.51, C130 2.52, C131 2.54, C132 2.54", "O144": "H91 1.09, C143 1.42, Hf127 2.19"}, "bader_charges_e": {"O90": -1.57, "H91": 0.66, "Hf127": 2.56, "O144": -1.24}, "gap_eV": {"r²SCAN+rVV10": 4.13, "HSE06-D3(BJ)": 5.17}, "dipole_e_Å": 0.25}, {"state": "the products on the surface", "energy_eV": -0.64, "lengths_Å": {"H91–O144": 0.98, "Hf127–O90": 2.21, "O90–H91": 1.92, "Hf127–O144": 2.32}, "height_of_its_Hf_above_the_undisturbed_layer's_highest_heavy_atom_Å": -0.3, "bonded_neighbours_Å": {"O90": "Si72 1.58, Hf127 2.21", "H91": "O144 0.98", "Hf127": "O139 1.95, O149 1.96, O90 2.21, O144 2.32, O109 2.36, C131 2.55, C130 2.56, C132 2.58, C129 2.59, C128 2.61", "O144": "H91 0.98, C143 1.43, Hf127 2.32"}, "bader_charges_e": {"O90": -1.56, "H91": 0.63, "Hf127": 2.59, "O144": -1.2}, "gap_eV": {"r²SCAN+rVV10": 3.78, "HSE06-D3(BJ)": 4.78}, "dipole_e_Å": -0.04}, {"state": "the surface without what leaves", "energy_eV": -0.27, "lengths_Å": {"Hf127–O90": 2.06}, "height_of_its_Hf_above_the_undisturbed_layer's_highest_heavy_atom_Å": -0.7, "bonded_neighbours_Å": {"O90": "Si72 1.58, Hf127 2.06", "Hf127": "O149 1.92, O139 1.96, O90 2.06, O109 2.37, C128 2.52, C129 2.53, C132 2.53, C130 2.57, C131 2.58"}, "bader_charges_e": {"O90": -1.55, "Hf127": 2.57}, "gap_eV": {"r²SCAN+rVV10": 3.83, "HSE06-D3(BJ)": 4.86}, "dipole_e_Å": -0.11}], "positions_Å": {"the reaction's top": "Si72 8.25 6.22 14.77; O90 8.17 4.97 15.72; H91 8.85 4.36 16.70; Hf127 7.58 5.52 18.47; C128 8.28 6.25 20.77; C129 6.86 6.26 20.74; C130 6.42 4.92 20.62; C131 7.56 4.09 20.56; C132 8.71 4.91 20.66; H133 8.91 7.12 20.83; H134 6.24 7.14 20.76; H135 5.39 4.60 20.53; H136 7.55 3.02 20.45; H137 9.73 4.57 20.62; C138 10.15 7.32 18.24; O139 8.84 6.92 17.98; H140 10.82 6.46 18.34; H141 10.21 7.92 19.16; H142 10.52 7.94 17.42; C143 9.30 2.75 18.05; O144 9.10 4.12 17.74; H145 9.70 2.22 17.19; H146 10.01 2.68 18.88; H147 8.37 2.25 18.34; C148 4.58 6.45 18.10; O149 5.96 6.41 17.89; H150 4.11 5.51 17.79; H151 4.14 7.27 17.52; H152 4.35 6.61 19.16"}}, {"sort": "an attack at the O that anchors the inhibitor, with a ligand going to the face's Si", "equation": "[C₂H₃O₂]* + HfCp(OMe)₃ → OMe* + [C₂H₃O₂]Hf(C₅H₅)(OMe)₂", "outcome": "DFT converged a saddle, which in the learned potential leads from the whole precursor to the products. On the way in between the inhibitors, the potential found no hump that lay above both its own top of the reaction and a level 1.1 eV under the gas.", "values": [{"quantity": "energy of the saddle, from the layer and the gas apart", "eV": {"r²SCAN+rVV10": -0.1, "HSE06-D3(BJ)": 0.05, "optB88-vdW": -0.23, "rev-vdW-DF2": 0.15, "ωB97M-V": -0.23}, "agreement": "The slab's 5 methods with dispersion disagree on the sign, and span 0.38 eV, about a value near zero."}, {"quantity": "barrier, from the bound precursor to the saddle", "eV": {"r²SCAN+rVV10": 0.77, "HSE06-D3(BJ)": 0.8, "optB88-vdW": 0.8, "rev-vdW-DF2": 0.8, "ωB97M-V": 0.7}, "agreement": "The slab's 5 methods with dispersion span 0.10 eV, or 13% of r²SCAN+rVV10's value."}, {"quantity": "reaction energy with all the products on the surface, from the layer and the gas apart", "eV": {"r²SCAN+rVV10": -1.39, "HSE06-D3(BJ)": -1.27, "optB88-vdW": -1.54, "rev-vdW-DF2": -1.16, "ωB97M-V": -1.45}, "agreement": "The slab's 5 methods with dispersion agree on the sign, and span 0.38 eV, or 27% of r²SCAN+rVV10's value."}, {"quantity": "reaction energy with its last product in the gas, from the layer and the gas apart", "eV": {"r²SCAN+rVV10": -0.41, "HSE06-D3(BJ)": -0.34, "optB88-vdW": -0.36, "rev-vdW-DF2": -0.37, "ωB97M-V": -0.38}, "agreement": "The slab's 5 methods with dispersion agree on the sign, and span 0.07 eV, or 17% of r²SCAN+rVV10's value."}], "states": [{"state": "the reaction's top", "energy_eV": -0.1, "lengths_Å": {"Hf127–O115": 2.84, "O139–Si79": 2.01, "Hf127–O139": 2.08, "O115–Si79": 1.7}, "height_of_its_Hf_above_the_undisturbed_layer's_highest_heavy_atom_Å": 0.0, "bonded_neighbours_Å": {"Si79": "O70 1.63, O80 1.64, O115 1.70, O68 1.74, O139 2.01", "O115": "C114 1.36, Si79 1.70", "Hf127": "O149 1.88, O144 1.95, O139 2.08, C128 2.52, C129 2.52, C130 2.52, C132 2.52, C131 2.53", "O139": "C138 1.43, Si79 2.01, Hf127 2.08"}, "bader_charges_e": {"Si79": 3.34, "O115": -1.43, "Hf127": 2.52, "O139": -1.29}, "gap_eV": {"r²SCAN+rVV10": 4.58, "HSE06-D3(BJ)": 5.62}, "dipole_e_Å": 0.08}, {"state": "the products on the surface", "energy_eV": -1.39, "lengths_Å": {"Hf127–O115": 2.26, "O139–Si79": 1.61, "Hf127–O139": 4.96, "O115–Si79": 4.02}, "height_of_its_Hf_above_the_undisturbed_layer's_highest_heavy_atom_Å": -0.1, "bonded_neighbours_Å": {"Si79": "O139 1.61, O70 1.63, O80 1.64, O68 1.65", "O115": "C114 1.27, Hf127 2.26", "Hf127": "O149 1.94, O144 1.95, O116 2.25, O115 2.26, O95 2.49, C128 2.52, C132 2.52, C129 2.55, C131 2.56, C130 2.56, C114 2.63", "O139": "C138 1.43, Si79 1.61"}, "bader_charges_e": {"Si79": 3.33, "O115": -1.26, "Hf127": 2.57, "O139": -1.43}, "gap_eV": {"r²SCAN+rVV10": 3.69, "HSE06-D3(BJ)": 4.71}, "dipole_e_Å": -0.38}, {"state": "the surface without what leaves", "energy_eV": -0.41, "lengths_Å": {"O139–Si79": 1.61}, "bonded_neighbours_Å": {"Si79": "O139 1.61, O70 1.62, O80 1.64, O68 1.65", "O139": "C138 1.42, Si79 1.61"}, "bader_charges_e": {"Si79": 3.34, "O139": -1.43}, "gap_eV": {"r²SCAN+rVV10": 5.39, "HSE06-D3(BJ)": 6.55}, "dipole_e_Å": -0.28}]}], "not_searched": ["The clean face's reaction O–H* + HfCp(OMe)₃ → O–Hf(OMe)₃* + CpH wasn't searched here."], "rates": {"celsius": [150, 250, 350], "gas_pressure_Pa": 10, "log10_collisions_with_a_site_per_second": [4.1, 4.1, 4.1], "the_whole_molecule": {"vibrations": "estimated", "entropy_of_adsorption_J_per_mol_K_at_250_C_and_1_bar": -262, "desorption": {"log10_rate_constant_per_second": {"r²SCAN+rVV10": [12.6, "at once", "at once"], "rev-vdW-DF2": ["at once", "at once", "at once"], "optB88-vdW": [10.7, 12.8, "at once"], "HSE06-D3(BJ)": ["at once", "at once", "at once"], "ωB97M-V": [11.8, "at once", "at once"]}}, "log10_share_of_sites_taken_if_it_did_not_react": {"r²SCAN+rVV10": [-8.5, -10.2, -11.4], "rev-vdW-DF2": [-11.0, -12.3, -13.2], "optB88-vdW": [-6.5, -8.7, -10.1], "HSE06-D3(BJ)": [-9.8, -11.3, -12.3], "ωB97M-V": [-7.7, -9.6, -10.9], "spread": [4.5, 3.6, 3.1]}}, "reactions": [{"equation": "O–H* + HfCp(OMe)₃ → O–Hf(C₅H₅)(OMe)₂* + MeOH", "vibrations": "calculated and estimated", "over_its_transition_state_from_the_bound_molecule": {"log10_prefactor_per_second_at_250_C": 11.5, "arrhenius_activation_energy_eV_at_250_C": {"r²SCAN+rVV10": 0.39, "rev-vdW-DF2": 0.47, "optB88-vdW": 0.47, "HSE06-D3(BJ)": 0.54, "ωB97M-V": 0.43}, "log10_rate_constant_per_second": {"r²SCAN+rVV10": [6.8, 7.7, 8.3], "rev-vdW-DF2": [6.0, 7.0, 7.7], "optB88-vdW": [5.9, 7.0, 7.7], "HSE06-D3(BJ)": [5.0, 6.3, 7.1], "ωB97M-V": [6.4, 7.4, 8.0], "spread": [1.8, 1.4, 1.2]}}, "log10_reverse_rate_constant_per_second": {"r²SCAN+rVV10": [11.8, 12.2, 12.4], "rev-vdW-DF2": [12.9, 13.0, "at once"], "optB88-vdW": [12.5, 12.7, 12.8], "HSE06-D3(BJ)": [12.3, 12.5, 12.7], "ωB97M-V": [10.5, 11.1, 11.5], "spread": [2.4, 1.9, null]}, "desorption_of_its_by_product": "at once", "log10_chance_that_a_colliding_molecule_reacts_before_it_leaves": {"r²SCAN+rVV10": [-5.8, -6.6, -7.2], "rev-vdW-DF2": [-9.2, -9.4, -9.5], "optB88-vdW": [-4.8, -5.8, -6.5], "HSE06-D3(BJ)": [-8.9, -9.1, -9.2], "ωB97M-V": [-5.5, -6.4, -6.9], "spread": [4.4, 3.6, 3.0]}, "log10_rate_per_site_per_second_if_it_were_the_only_reaction": {"r²SCAN+rVV10": [-1.7, -2.5, -3.1], "rev-vdW-DF2": [-5.1, -5.3, -5.4], "optB88-vdW": [-0.6, -1.7, -2.4], "HSE06-D3(BJ)": [-4.7, -5.0, -5.2], "ωB97M-V": [-1.3, -2.3, -2.9], "spread": [4.5, 3.6, 3.0]}}, {"equation": "[C₂H₃O₂]* + HfCp(OMe)₃ → OMe* + [C₂H₃O₂]Hf(C₅H₅)(OMe)₂, where the inhibitor's group is in square brackets", "vibrations": "calculated and estimated", "over_its_transition_state_from_the_bound_molecule": {"log10_prefactor_per_second_at_250_C": 12.5, "log10_rate_constant_per_second": {"r²SCAN+rVV10": [3.2, 5.0, 6.2], "rev-vdW-DF2": [2.8, 4.7, 5.9], "optB88-vdW": [2.8, 4.6, 5.9], "HSE06-D3(BJ)": [2.8, 4.6, 5.9], "ωB97M-V": [4.0, 5.6, 6.7], "spread": [1.2, 1.0, 0.8]}}, "log10_rate_per_site_per_second_if_it_were_the_only_reaction": {"r²SCAN+rVV10": [-5.3, -5.3, -5.3], "rev-vdW-DF2": [-8.2, -7.7, -7.3], "optB88-vdW": [-3.7, -4.0, -4.2], "HSE06-D3(BJ)": [-7.0, -6.7, -6.4], "ωB97M-V": [-3.7, -4.0, -4.2], "spread": [4.5, 3.7, 3.1]}}]}}, "on_the_layer_with_one_molecule_missing": {"the_layer_alone": {"room_above_the_roomiest_site_Å": 5.2, "gap_eV": {"r²SCAN+rVV10": 5.16, "HSE06-D3(BJ)": 6.57}, "band_edges_from_the_vacuum_eV": {"r²SCAN+rVV10": {"highest_filled": -7.01, "lowest_empty": -1.85}, "HSE06-D3(BJ)": {"highest_filled": -7.95, "lowest_empty": -1.38}}, "dipole_e_Å": -0.27}, "binding": {"value": {"quantity": "adsorption energy of the whole precursor, which is negative where it binds", "eV": {"r²SCAN+rVV10": -1.16, "HSE06-D3(BJ)": -1.04, "optB88-vdW": -1.28, "rev-vdW-DF2": -0.9, "ωB97M-V": -1.29}, "agreement": "The slab's 5 methods with dispersion agree on the sign, and span 0.39 eV, or 34% of r²SCAN+rVV10's value."}, "held_by": "bonding of its O to the face's Si, bonding of its Hf to the face's O and bonding of its Hf to an inhibitor's O", "shortest_distances_Å": {"its Hf to an inhibitor's O": 2.38, "its Hf to the face's O": 2.37, "its O to the face's Si": 1.8}, "height_of_its_Hf_above_the_undisturbed_layer's_highest_heavy_atom_Å": -0.7, "bader_charge_of_the_bound_molecule_e": 0.0}, "reactions": [{"sort": "exchange of its OMe with the face's O–H", "equation": "O–H* + HfCp(OMe)₃ → O–Hf(C₅H₅)(OMe)₂* + MeOH", "outcome": "DFT converged a saddle, which in the learned potential leads from the whole precursor to the products. On the way in between the inhibitors, the potential found no hump that lay above both its own top of the reaction and a level 1.1 eV under the gas.", "values": [{"quantity": "energy of the saddle, from the layer and the gas apart", "eV": {"r²SCAN+rVV10": -0.62, "HSE06-D3(BJ)": -0.63, "optB88-vdW": -0.86, "rev-vdW-DF2": -0.47, "ωB97M-V": -0.64}, "agreement": "The slab's 5 methods with dispersion agree on the sign, and span 0.39 eV, or 63% of r²SCAN+rVV10's value."}, {"quantity": "barrier, from the bound precursor to the saddle", "eV": {"r²SCAN+rVV10": 0.54, "HSE06-D3(BJ)": 0.41, "optB88-vdW": 0.42, "rev-vdW-DF2": 0.42, "ωB97M-V": 0.65}, "agreement": "The slab's 5 methods with dispersion span 0.24 eV, or 44% of r²SCAN+rVV10's value."}, {"quantity": "that top less the same reaction's on the clean face, each from its own reactants apart, in its own cell and at its own best site, which needn't be the same one", "eV": {"r²SCAN+rVV10": 0.52, "HSE06-D3(BJ)": 0.54, "optB88-vdW": 0.41, "rev-vdW-DF2": 0.52, "ωB97M-V": 0.44}, "agreement": "The slab's 5 methods with dispersion agree on the sign, and span 0.13 eV, or 25% of r²SCAN+rVV10's value."}, {"quantity": "reaction energy with all the products on the surface, from the layer and the gas apart", "eV": {"r²SCAN+rVV10": -1.26, "HSE06-D3(BJ)": -1.26, "optB88-vdW": -1.49, "rev-vdW-DF2": -1.06, "ωB97M-V": -1.4}, "agreement": "The slab's 5 methods with dispersion agree on the sign, and span 0.43 eV, or 34% of r²SCAN+rVV10's value."}, {"quantity": "reaction energy with its last product in the gas, from the layer and the gas apart", "eV": {"r²SCAN+rVV10": -0.68, "HSE06-D3(BJ)": -0.85, "optB88-vdW": -0.89, "rev-vdW-DF2": -0.61, "ωB97M-V": -0.79}, "agreement": "The slab's 5 methods with dispersion agree on the sign, and span 0.28 eV, or 41% of r²SCAN+rVV10's value."}], "states": [{"state": "the reaction's top", "energy_eV": -0.62, "lengths_Å": {"H91–O134": 1.36, "Hf122–O90": 2.38, "O90–H91": 1.09, "Hf122–O134": 2.09}, "height_of_its_Hf_above_the_undisturbed_layer's_highest_heavy_atom_Å": -0.9, "bonded_neighbours_Å": {"O90": "H91 1.09, Si71 1.61, Hf122 2.38", "H91": "O90 1.09, Hf122 2.33", "Hf122": "O144 1.90, O139 1.97, O134 2.09, O90 2.38, H91 2.33, C124 2.50, C125 2.51, C123 2.53, C126 2.56, C127 2.57", "O134": "C133 1.42, Hf122 2.09"}, "bader_charges_e": {"O90": -1.52, "H91": 0.65, "Hf122": 2.55, "O134": -1.25}, "gap_eV": {"r²SCAN+rVV10": 4.19, "HSE06-D3(BJ)": 5.16}, "dipole_e_Å": -0.14}, {"state": "the products on the surface", "energy_eV": -1.26, "lengths_Å": {"H91–O134": 0.97, "Hf122–O90": 2.04, "O90–H91": 2.26, "Hf122–O134": 2.37}, "height_of_its_Hf_above_the_undisturbed_layer's_highest_heavy_atom_Å": -1.2, "bonded_neighbours_Å": {"O90": "Si71 1.58, Hf122 2.04", "H91": "O134 0.97", "Hf122": "O144 1.94, O139 1.96, O90 2.04, O134 2.37, C123 2.51, C127 2.51, C124 2.51, C126 2.52, C125 2.52", "O134": "H91 0.97, C133 1.44, Hf122 2.37"}, "bader_charges_e": {"O90": -1.56, "H91": 0.61, "Hf122": 2.57, "O134": -1.17}, "gap_eV": {"r²SCAN+rVV10": 4.2, "HSE06-D3(BJ)": 5.16}, "dipole_e_Å": -0.17}, {"state": "the surface without what leaves", "energy_eV": -0.68, "lengths_Å": {"Hf122–O90": 1.98}, "height_of_its_Hf_above_the_undisturbed_layer's_highest_heavy_atom_Å": -1.1, "bonded_neighbours_Å": {"O90": "Si71 1.59, Hf122 1.98", "Hf122": "O144 1.91, O139 1.93, O90 1.98, C123 2.49, C124 2.50, C127 2.52, C125 2.52, C126 2.55"}, "bader_charges_e": {"O90": -1.53, "Hf122": 2.54}, "gap_eV": {"r²SCAN+rVV10": 4.64, "HSE06-D3(BJ)": 5.68}, "dipole_e_Å": 0.03}], "positions_Å": {"the reaction's top": "Si71 10.30 0.75 14.48; O90 11.26 0.92 15.77; H91 12.16 1.51 15.65; Hf122 12.69 0.31 17.57; C123 11.19 1.89 18.86; C124 12.34 1.66 19.65; C125 12.32 0.30 20.06; C126 11.16 -0.30 19.53; C127 10.46 0.68 18.79; H128 10.91 2.81 18.37; H129 13.12 2.38 19.89; H130 13.08 -0.19 20.65; H131 10.87 -1.33 19.64; H132 9.55 0.52 18.23; C133 14.64 2.10 15.77; O134 13.34 1.80 16.26; H135 15.20 1.18 15.57; H136 14.56 2.69 14.86; H137 15.19 2.68 16.51; C138 12.72 -2.63 17.76; O139 12.31 -1.53 16.98; H140 12.98 -2.34 18.79; H141 13.60 -3.11 17.33; H142 11.91 -3.38 17.81; C143 15.83 -0.34 18.31; O144 14.51 -0.04 17.99; H145 16.02 -0.17 19.38; H146 16.05 -1.39 18.09; H147 16.53 0.27 17.73"}}, {"sort": "an attack at the O that anchors the inhibitor, with a ligand going to the face's Si", "equation": "[C₂H₃O₂]* + HfCp(OMe)₃ → OMe* + [C₂H₃O₂]Hf(C₅H₅)(OMe)₂", "outcome": "DFT converged a saddle, which in the learned potential leads from the whole precursor to the products. On the way in between the inhibitors, the potential found no hump that lay above both its own top of the reaction and a level 1.1 eV under the gas.", "values": [{"quantity": "energy of the saddle, from the layer and the gas apart", "eV": {"r²SCAN+rVV10": -0.06, "HSE06-D3(BJ)": 0.04, "optB88-vdW": -0.2, "rev-vdW-DF2": 0.17, "ωB97M-V": -0.18}, "agreement": "The slab's 5 methods with dispersion disagree on the sign, and span 0.37 eV, about a value near zero."}, {"quantity": "barrier, from the bound precursor to the saddle", "eV": {"r²SCAN+rVV10": 1.1, "HSE06-D3(BJ)": 1.08, "optB88-vdW": 1.07, "rev-vdW-DF2": 1.06, "ωB97M-V": 1.11}, "agreement": "The slab's 5 methods with dispersion span 0.05 eV, or 5% of r²SCAN+rVV10's value."}, {"quantity": "reaction energy with all the products on the surface, from the layer and the gas apart", "eV": {"r²SCAN+rVV10": -0.86, "HSE06-D3(BJ)": -0.8, "optB88-vdW": -1.07, "rev-vdW-DF2": -0.66, "ωB97M-V": -0.94}, "agreement": "The slab's 5 methods with dispersion agree on the sign, and span 0.41 eV, or 48% of r²SCAN+rVV10's value."}, {"quantity": "reaction energy with its last product in the gas, from the layer and the gas apart", "eV": {"r²SCAN+rVV10": -0.39, "HSE06-D3(BJ)": -0.31, "optB88-vdW": -0.33, "rev-vdW-DF2": -0.35, "ωB97M-V": -0.36}, "agreement": "The slab's 5 methods with dispersion agree on the sign, and span 0.08 eV, or 21% of r²SCAN+rVV10's value."}], "states": [{"state": "the reaction's top", "energy_eV": -0.06, "lengths_Å": {"Hf122–O110": 2.99, "O134–Si79": 1.81, "Hf122–O134": 2.19, "O110–Si79": 1.74}, "height_of_its_Hf_above_the_undisturbed_layer's_highest_heavy_atom_Å": -0.7, "bonded_neighbours_Å": {"Si79": "O70 1.66, O80 1.70, O68 1.72, O110 1.74, O134 1.81", "O110": "C109 1.34, Si79 1.74", "Hf122": "O144 1.92, O139 1.93, O134 2.19, O80 2.39, C123 2.51, C126 2.51, C124 2.52, C127 2.52, C125 2.52", "O134": "C133 1.43, Si79 1.81, Hf122 2.19"}, "bader_charges_e": {"Si79": 3.33, "O110": -1.42, "Hf122": 2.53, "O134": -1.37}, "gap_eV": {"r²SCAN+rVV10": 4.4, "HSE06-D3(BJ)": 5.18}, "dipole_e_Å": -0.32}, {"state": "the products on the surface", "energy_eV": -0.86, "lengths_Å": {"Hf122–O110": 2.04, "O134–Si79": 1.6, "Hf122–O134": 4.6, "O110–Si79": 4.4}, "height_of_its_Hf_above_the_undisturbed_layer's_highest_heavy_atom_Å": -0.5, "bonded_neighbours_Å": {"Si79": "O134 1.60, O70 1.63, O80 1.64, O68 1.65", "O110": "C109 1.32, Hf122 2.04", "Hf122": "O139 1.94, O144 1.97, O110 2.04, O97 2.35, C127 2.51, C126 2.51, C123 2.53, C125 2.54, C124 2.55", "O134": "C133 1.42, Si79 1.60"}, "bader_charges_e": {"Si79": 3.33, "O110": -1.29, "Hf122": 2.56, "O134": -1.43}, "gap_eV": {"r²SCAN+rVV10": 4.0, "HSE06-D3(BJ)": 5.0}, "dipole_e_Å": -0.31}, {"state": "the surface without what leaves", "energy_eV": -0.39, "lengths_Å": {"O134–Si79": 1.62}, "bonded_neighbours_Å": {"Si79": "O134 1.62, O70 1.62, O68 1.64, O80 1.64", "O134": "C133 1.43, Si79 1.62"}, "bader_charges_e": {"Si79": 3.33, "O134": -1.42}, "gap_eV": {"r²SCAN+rVV10": 5.22, "HSE06-D3(BJ)": 6.54}, "dipole_e_Å": -0.31}]}], "not_searched": ["The clean face's reaction O–H* + HfCp(OMe)₃ → O–Hf(OMe)₃* + CpH wasn't searched here."], "rates": {"celsius": [150, 250, 350], "gas_pressure_Pa": 10, "log10_collisions_with_a_site_per_second": [4.1, 4.1, 4.1], "the_whole_molecule": {"vibrations": "estimated", "entropy_of_adsorption_J_per_mol_K_at_250_C_and_1_bar": -288, "desorption": {"log10_prefactor_per_second_at_250_C": 22.9, "arrhenius_activation_energy_eV_at_250_C": {"r²SCAN+rVV10": 1.03, "optB88-vdW": 1.15, "ωB97M-V": 1.16}, "log10_rate_constant_per_second": {"r²SCAN+rVV10": [10.6, 12.9, "at once"], "rev-vdW-DF2": ["at once", "at once", "at once"], "optB88-vdW": [9.2, 11.8, "at once"], "HSE06-D3(BJ)": [12.0, "at once", "at once"], "ωB97M-V": [9.0, 11.7, "at once"]}}, "log10_share_of_sites_taken_if_it_did_not_react": {"r²SCAN+rVV10": [-6.4, -8.8, -10.5], "rev-vdW-DF2": [-9.6, -11.4, -12.6], "optB88-vdW": [-5.0, -7.7, -9.5], "HSE06-D3(BJ)": [-7.9, -10.0, -11.5], "ωB97M-V": [-4.9, -7.6, -9.4], "spread": [4.7, 3.8, 3.2]}}, "reactions": [{"equation": "O–H* + HfCp(OMe)₃ → O–Hf(C₅H₅)(OMe)₂* + MeOH", "vibrations": "calculated and estimated", "over_its_transition_state_from_the_bound_molecule": {"log10_prefactor_per_second_at_250_C": 14.2, "arrhenius_activation_energy_eV_at_250_C": {"r²SCAN+rVV10": 0.46, "rev-vdW-DF2": 0.34, "optB88-vdW": 0.33, "HSE06-D3(BJ)": 0.32, "ωB97M-V": 0.57}, "log10_rate_constant_per_second": {"r²SCAN+rVV10": [8.7, 9.8, 10.5], "rev-vdW-DF2": [10.1, 10.9, 11.4], "optB88-vdW": [10.2, 11.0, 11.5], "HSE06-D3(BJ)": [10.3, 11.1, 11.6], "ωB97M-V": [7.4, 8.7, 9.6], "spread": [2.9, 2.4, 2.0]}}, "log10_reverse_rate_constant_per_second": {"r²SCAN+rVV10": [7.0, 8.2, 9.1], "rev-vdW-DF2": [7.7, 8.8, 9.6], "optB88-vdW": [7.1, 8.4, 9.2], "HSE06-D3(BJ)": [7.2, 8.4, 9.3], "ωB97M-V": [5.6, 7.2, 8.2], "spread": [2.1, 1.6, 1.4]}, "desorption_of_its_by_product": {"log10_rate_constant_per_second": {"r²SCAN+rVV10": [12.4, "at once", "at once"], "rev-vdW-DF2": ["at once", "at once", "at once"], "optB88-vdW": [12.2, "at once", "at once"], "HSE06-D3(BJ)": ["at once", "at once", "at once"], "ωB97M-V": [12.2, "at once", "at once"]}}, "log10_chance_that_a_colliding_molecule_reacts_before_it_leaves": {"r²SCAN+rVV10": [-1.8, -3.2, -4.1], "rev-vdW-DF2": [-3.6, -4.6, -5.2], "optB88-vdW": [0.0, -0.9, -2.1], "HSE06-D3(BJ)": [-1.7, -3.1, -4.0], "ωB97M-V": [-1.6, -3.0, -3.9], "spread": [3.6, 3.7, 3.1]}, "log10_rate_per_site_per_second_if_it_were_the_only_reaction": {"r²SCAN+rVV10": [2.3, 0.9, 0.0], "rev-vdW-DF2": [0.6, -0.5, -1.2], "optB88-vdW": [4.1, 3.2, 2.0], "HSE06-D3(BJ)": [2.4, 1.0, 0.1], "ωB97M-V": [2.5, 1.1, 0.2], "spread": [3.5, 3.7, 3.2]}}, {"equation": "[C₂H₃O₂]* + HfCp(OMe)₃ → OMe* + [C₂H₃O₂]Hf(C₅H₅)(OMe)₂, where the inhibitor's group is in square brackets", "vibrations": "estimated", "over_its_transition_state_from_the_bound_molecule": {"log10_prefactor_per_second_at_250_C": 13.0, "log10_rate_constant_per_second": {"r²SCAN+rVV10": [0.0, 2.5, 4.2], "rev-vdW-DF2": [0.5, 2.9, 4.5], "optB88-vdW": [0.4, 2.8, 4.4], "HSE06-D3(BJ)": [0.3, 2.7, 4.4], "ωB97M-V": [0.0, 2.4, 4.1], "spread": [0.5, 0.5, 0.4]}}, "log10_rate_per_site_per_second_if_it_were_the_only_reaction": {"r²SCAN+rVV10": [-6.4, -6.3, -6.3], "rev-vdW-DF2": [-9.0, -8.5, -8.1], "optB88-vdW": [-4.6, -4.9, -5.1], "HSE06-D3(BJ)": [-7.5, -7.3, -7.1], "ωB97M-V": [-4.9, -5.2, -5.3], "spread": [4.4, 3.6, 3.0]}}]}}, "run_times": ["annealing of the layer with the learned potential PET-MAD and D3(BJ), 2 runs (121 to 126 atoms): 353 to 488 s each on 16 vCPUs (AMD EPYC).", "search for the precursor's poses on the layer with the learned potential PET-MAD and D3(BJ), 2 runs (147 to 152 atoms): 688 to 951 s each on 16 vCPUs (AMD EPYC, Intel Xeon).", "search for the precursor's reaction in the layer with the learned potential PET-MAD and D3(BJ), 4 runs (147 to 152 atoms): 2,402 to 3,859 s each on 16 vCPUs (AMD EPYC, Intel Xeon).", "r²SCAN+rVV10 relaxation of a molecule in the DFT code, with the learned potential PET-MAD choosing the steps, 3 runs (26 to 28 atoms): 70 to 363 s each on 16 vCPUs (AMD EPYC, Intel Xeon).", "r²SCAN+rVV10 single point of a molecule in the DFT code, with a search for lower electronic states, 3 runs (26 to 28 atoms): 48 to 116 s each on 16 vCPUs (AMD EPYC, Intel Xeon).", "r²SCAN+rVV10 relaxation, with the learned potential PET-MAD choosing the steps, 19 runs (119 to 152 atoms): 30 to 159 s each on 16 vCPUs (AMD EPYC, Intel Xeon).", "anneals by molecular dynamics, and relaxations with a learned potential, and not DFT, 6 runs (147 to 152 atoms): 125 to 193 s each on one shared H100.", "r²SCAN+rVV10 single point, with a search for lower electronic states, 16 runs (119 to 152 atoms): 59 to 287 s each on 16 vCPUs (AMD EPYC, Intel Xeon).", "r²SCAN+rVV10 search for a saddle in the DFT code, with the learned potential PET-MAD choosing the steps, 6 runs (147 to 152 atoms): 166 to 682 s each on 16 vCPUs (AMD EPYC, Intel Xeon).", "r²SCAN+rVV10 relaxation of a molecule in the DFT code, with the learned potential PET-MAD choosing the steps (6 atoms): 16 s on 8 vCPUs (AMD EPYC).", "r²SCAN+rVV10 single point of a molecule in the DFT code, with a search for lower electronic states (6 atoms): 31 s on 8 vCPUs (AMD EPYC).", "rev-vdW-DF2 single point, with a search for lower electronic states, 2 runs (121 to 126 atoms): 51 to 57 s each on 16 vCPUs (AMD EPYC).", "optB88-vdW single point, with a search for lower electronic states, 2 runs (121 to 126 atoms): 56 to 68 s each on 16 vCPUs (AMD EPYC).", "HSE06-D3(BJ) single point, with a search for lower electronic states (126 atoms): 17 s on one H100.", "ωB97M-V single point, with a search for lower electronic states, 2 runs (121 to 126 atoms): 27 to 32 s each on one H200.", "rev-vdW-DF2 single point of a molecule in the DFT code, with a search for lower electronic states, 3 runs (26 to 28 atoms): 34 to 64 s each on 16 vCPUs (AMD EPYC, Intel Xeon).", "optB88-vdW single point of a molecule in the DFT code, with a search for lower electronic states, 3 runs (26 to 28 atoms): 29 to 306 s each on 16 vCPUs (AMD EPYC, Intel Xeon).", "HSE06-D3(BJ) single point of a molecule in the DFT code, with a search for lower electronic states (26 atoms): 15 s on one H100.", "ωB97M-V single point of a molecule in the DFT code, with a search for lower electronic states (26 atoms): 24 s on one H100.", "rev-vdW-DF2 single point of a molecule in the DFT code, with a search for lower electronic states (6 atoms): 13 s on 8 vCPUs (AMD EPYC).", "optB88-vdW single point of a molecule in the DFT code, with a search for lower electronic states (6 atoms): 13 s on 8 vCPUs (AMD EPYC).", "HSE06-D3(BJ) single point of a molecule in the DFT code, with a search for lower electronic states (6 atoms): 14 s on 8 vCPUs (AMD EPYC).", "ωB97M-V single point of a molecule in the DFT code, with a search for lower electronic states (6 atoms): 40 s on 8 vCPUs (AMD EPYC).", "HSE06-D3(BJ) single point of a molecule in the DFT code, with a search for lower electronic states, 2 runs (28 atoms): 64 to 67 s each on 16 vCPUs (AMD EPYC).", "ωB97M-V single point of a molecule in the DFT code, with a search for lower electronic states, 2 runs (28 atoms): 133 to 196 s each on 16 vCPUs (AMD EPYC).", "rev-vdW-DF2 single points on 7 structures in the DFT code, with a search for lower electronic states, 2 runs (147 to 152 atoms): 339 to 1,031 s each on 16 vCPUs (AMD EPYC, Intel Xeon).", "optB88-vdW single points on 7 structures in the DFT code, with a search for lower electronic states, 2 runs (147 to 152 atoms): 327 to 1,692 s each on 16 vCPUs (AMD EPYC, Intel Xeon).", "HSE06-D3(BJ) single points on 7 structures in the DFT code, with a search for lower electronic states, 2 runs (147 to 152 atoms): 3,124 to 4,535 s each on 16 vCPUs (Intel Xeon).", "a run of the DFT code that needed more memory (152 atoms): 5,722 s on 16 vCPUs (Intel Xeon).", "ωB97M-V single points on 7 structures in the DFT code, with a search for lower electronic states (152 atoms): 3,665 s on 32 vCPUs (AMD EPYC).", "r²SCAN+rVV10 force constants by finite differences in the DFT code, 12 runs (26 to 152 atoms): 209 to 2,582 s each on 16 vCPUs (AMD EPYC, Intel Xeon).", "HSE06-D3(BJ) single point, with a search for lower electronic states (121 atoms): 15 s on one H200.", "ωB97M-V single points on 7 structures in the DFT code, with a search for lower electronic states (147 atoms): 4,291 s on 16 vCPUs (AMD EPYC)."]}